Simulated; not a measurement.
{"formula": "K3Mn2Br2F5", "space_group": "I4/mmm", "property": "magnetic ground state among collinear orders", "method": {"name": "r²SCAN+U (U = 1.7 eV on Mn)", "program": "dft", "known_error": "On oxides and halides with a U in our tests, it told rightly whether a magnet has a net moment or is an antiferromagnet in 158 of 184, missed measured ordered moments by 0.3 μB on average, and gave an order to 10 of 11 that really have none. Its competing phases and elements may have used any of our builds. Put on one zero, their energies agreed within 0.13 meV per atom in nine of ten, but about one magnetic run in fifty ended in another state."}, "notes": ["The moments are spins alone, and a site's is that within a sphere whose radius is about 0.4 of its atom's shortest bond.", "In our tests on five chlorides and bromides, the gap in r²SCAN with a U was up to 1.5 eV too narrow. We have tested no fluoride, whose gap may be several eV too narrow."], "caution": "Some of these results are doubtful; see the notes after them.", "values": {"magnetic_order": "antiferromagnetic", "kind_of_order_is_decided_in_this_method": true, "net_moment_μB_per_formula_unit": 0.0, "site_moments_μB": {"Mn": [4.19, -4.19]}, "list_of_orders": [{"order": "the ground state's order (spins opposed in all of the Mn–Mn pairs at 4.14 Å, all at 4.32 Å and half at 8.63 Å)", "energy_meV_per_magnetic_atom": -22}, {"order": "spins opposed in none of the Mn–Mn pairs at 4.14 Å, all at 4.32 Å and half at 8.63 Å", "energy_meV_per_magnetic_atom": -16.2}, {"order": "spins opposed in all of the Mn–Mn pairs at 4.14 Å, half at 4.32 Å and half at 8.63 Å", "energy_meV_per_magnetic_atom": -14.6}, {"order": "spins opposed in none of the Mn–Mn pairs at 4.14 Å, half at 4.32 Å and half at 8.63 Å", "energy_meV_per_magnetic_atom": -8.4}, {"order": "parallel spins", "energy_meV_per_magnetic_atom": 0}]}, "structure": {"cell": {"a": 4.321, "c": 24.413}, "sites": [["K", "2a", 0, 0, 0], ["K", "4e", 0, 0, 0.1617], ["Mn", "4e", 0, 0, 0.4152], ["Br", "4e", 0, 0, 0.3062], ["F", "2b", 0, 0, 0.5], ["F", "8g", 0, 0.5, 0.0816]], "relaxed_in": "r²SCAN+U (U = 1.7 eV on Mn)", "starting_structure": "a calculated one from the Alexandria database"}, "ground_state": {"method": "r²SCAN+U", "program": "dft", "energy_above_hull_meV_per_atom": 20}, "notes_on_the_results": {"notes": ["By their coarse meshes of k-points, the list's energies can be several meV off.", "Spins are opposed in all of the Mn–Mn pairs at 4.14 Å and in all at 4.32 Å. The pairs that F bridges at over 140° are Mn–F–Mn at 4.14 Å (180°) and 4.32 Å (176°), all opposed.", "This is the lowest state found from eight collinear starts. The list's distances and energies, per Mn, are from rougher runs with fewer k-points, on the structure relaxed from parallel spins. With the full k-points, and relaxed only where that promised a gain, this state lies 22 meV per Mn below parallel spins. Relaxing this order promised next to no gain, so its structure is the one to which the parallel start relaxed. The list leaves out further states, from −6.7 up."]}}